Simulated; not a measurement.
{"formula": "HgFe2Br8", "space_group": "C2/m", "property": "relaxed structure and formation energy", "method": {"name": "r²SCAN+U+rVV10 (U = 2.5 eV on Fe)", "program": "dft", "known_error": "On oxides and halides with a U in our tests, it missed measured formation enthalpies by 0.03 eV per atom and volumes by 2% on average. Its competing phases and elements may have used any of our builds. Put on one zero, their energies agreed within 0.13 meV per atom in nine of ten, but about one magnetic run in fifty ended in another state."}, "notes": ["A learned potential took the relaxation's first steps, and DFT finished it. No distortion of lower symmetry was looked for, except any that an order of spins or orbitals brings, so the crystal may be unstable against one.", "The values with spin–orbit coupling rest on a further run, with no atom moved and the spins started along c. All the others leave it out.", "The hull is built from a list of measured and predicted phases of these elements, in the same method. Most of those were relaxed by a learned potential and then loosely by DFT, which in a few left the potential's cell as it was.", "The energies of the metals with a U, and of O₂, F₂ and Cl₂, each have a shift that is fitted to measured formation enthalpies.", "A label such as Br1 counts that element's sites, in the structure's order.", "The formation energy is relative to solid Hg, Fe's fitted energy and solid Br₂.", "Its gap is called direct or indirect in the zone of the magnetic cell, which is twice as large as the crystal's primitive cell and folds its bands.", "In our tests on five chlorides and bromides, the gap in r²SCAN with a U was up to 1.5 eV too narrow.", "r²SCAN+U+rVV10 can choose the wrong magnetic order, or give one to a crystal that really has none."], "caution": "Some of these results are doubtful; see the notes after them.", "values": {"formation_energy_eV_per_atom": -0.568, "energy_above_hull_meV_per_atom": 58, "band_gap_eV": 1.77, "gap_is_direct": false, "least_direct_gap_eV": 1.87, "density_g_per_cm3": 4.6, "volume_Å3_per_atom": 31.26, "magnetic_order": "antiferromagnetic", "kind_of_order_is_decided_in_this_method": true, "net_moment_μB_per_formula_unit": 0.0, "formation_energy_with_spin_orbit_eV_per_atom": -0.564, "band_gap_with_spin_orbit_eV": 1.71, "dimensions_of_bonding": 1, "is_polar": false, "nearest_neighbours_Å": {"Fe–Br": 2.3, "Hg–Br": 2.8}, "neighbours": {"Hg": "6 Br (4 at 2.80 and 2 at 2.87 Å) [HgBr₆ octahedron, angles 84 to 96°]", "Fe": "4 Br (1 at 2.30, 1 at 2.36 and 2 at 2.40 Å) [FeBr₄ tetrahedron, angles 103 to 112°]", "Br1": "1 Fe at 2.36 Å and 1 Hg at 2.87 Å (Fe–Br–Hg 122°)", "Br2": "1 Fe at 2.30 Å", "Br3": "1 Fe at 2.40 Å and 1 Hg at 2.80 Å (Fe–Br–Hg 85°)"}, "shortest_distances_of_other_pairs_Å": {"Hg–Fe": 3.51}, "lowest_mixture_of_other_formulas": [{"formula": "FeBr3", "space_group": "R-3", "share_of_atoms": 0.727, "formation_energy_eV_per_atom": -0.658, "structure_is_from": "the Materials Project"}, {"formula": "HgBr2", "space_group": "Cmc2_1", "share_of_atoms": 0.273, "formation_energy_eV_per_atom": -0.542, "structure_is_from": "the Materials Project"}], "energy_above_that_mixture_meV_per_atom": 58}, "structure": {"cell": {"a": 13.667, "b": 7.838, "c": 6.429, "beta": 93.15}, "sites": [["Hg", "2a", 0, 0, 0], ["Fe", "4i", 0.1771, 0, 0.6254], ["Br", "4i", 0.1781, 0, 0.2577], ["Br", "4i", 0.338, 0, 0.7494], ["Br", "8j", 0.088, 0.2401, 0.7477]], "relaxed_in": "r²SCAN+U+rVV10 (U = 2.5 eV on Fe)", "before_relaxation": {"source": "a calculated one from the Open Quantum Materials Database", "space_group": "C2/m", "cell": {"a": 12.484, "b": 10.404, "c": 6.551, "beta": 95.29}, "sites": [["Hg", "2a", 0, 0, 0], ["Fe", "4i", 0.1988, 0, 0.6436], ["Br", "4i", 0.195, 0, 0.2813], ["Br", "4i", 0.3764, 0, 0.7661], ["Br", "8j", 0.1054, 0.1822, 0.7634]]}}, "notes_on_the_results": {"notes": ["The crystal's relaxation moved far from the starting structure.", "Through its 6 Br, Hg shares edges with 2 Fe, and corners with 2 Fe. Through its 4 Br, Fe shares an edge with 1 Hg, and a corner with 1 Hg.", "The strongest bonds, judged by their lengths, form chains, and the shortest contact between those is Br–Br at 3.79 Å.", "Another structure of this formula, one from OQMD in space group C2/m too, is level with the crystal, and has nearly the same volume.", "Occupations of the d shells' natural orbitals, out of 1 for each spin, with U = 2.5 eV on Fe: Fe, majority 1.00 × 5 and minority 0.28 × 2, 0.25, 0.14, 0.10."]}, "run_times": {"relaxation_and_ground_state": ["The learned potential PET-OMat, first guess at the structure, which DFT may not use (11 atoms): 12 s on 4 vCPUs (Intel Xeon).", "r²SCAN+U+rVV10 single point, 7 runs (11 atoms): from 17 s (30 k-points, light settings) to 24 s (30 k-points, spin-polarised, light settings) on 4 vCPUs (Intel Xeon), summing to 2.4 min.", "r²SCAN+U+rVV10 single point, 16 runs (spin-polarised, light settings): from 7 s (11 atoms, 48 k-points) to 19 s (22 atoms, 32 k-points) on 16 vCPUs (Intel Xeon), summing to 3.2 min.", "r²SCAN+U+rVV10 relaxation, 4 runs (spin-polarised): from 10 s (11 atoms, 30 k-points, 2 steps) to 42 s (22 atoms, 60 k-points, 5 steps) on 16 vCPUs (Intel Xeon), summing to 92 s.", "r²SCAN+U+rVV10 single point with band energies, 3 runs (22 atoms, spin-polarised): from 11 s (12 k-points, bands at 12 k-points) to 46 s (60 k-points, bands at 44 k-points) on 16 vCPUs (Intel Xeon), summing to 94 s.", "r²SCAN+U+rVV10+SOC single point with band energies (22 atoms, 12 k-points, bands at 12 k-points): 56 s on 16 vCPUs (Intel Xeon).", "Together these used 2.1 vCPU-hours."]}}